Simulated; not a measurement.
{"formula": "BaCaAs2", "space_group": "P-62m", "property": "refractive index and optical absorption", "method": {"name": "r²SCAN+rVV10 by independent particles, moved to HSE06's gap, without excitons, local fields, phonons or spin–orbit coupling", "program": "dft", "known_error": "In our tests on 54 crystals with direct gaps over 1.2 eV, it missed the refractive index measured below the gap by 3% on average, while Abbe numbers were about a quarter too high, and absorption near the edge was often only half the measured."}, "notes": ["Local fields, which are strong in a molecule or a molecular ion, would lower the index most along its bonds, and can halve the birefringence."], "caution": "Some of these results are doubtful; see the notes after them.", "structure": {"cell": {"a": 8.212, "c": 6.367}, "sites": [["Ba", "3f", 0.3598, 0, 0], ["Ca", "3g", 0.6858, 0, 0.5], ["As", "2e", 0, 0, 0.2081], ["As", "4h", "1/3", "2/3", 0.3069]], "relaxed_in": "r²SCAN+rVV10", "starting_structure": "a calculated one from the Open Quantum Materials Database"}, "values": {"refractive_index_at_long_wavelengths": 2.78, "electronic_permittivity": 7.75, "refractive_index_at_589_nm": 3.34, "refractive_index_at_589_nm_by_polarisation": {"across c": 2.86, "along c": 4.12}, "birefringence_at_long_wavelengths": 0.61, "birefringence_at_589_nm": 1.263, "abbe_number": null, "onset_of_direct_absorption_at_1_per_μm_eV": 1.6, "onset_above_band_gap_eV": 1.03, "onset_of_direct_absorption_at_10_per_μm_eV": 2.24, "direct_absorption_at_589_nm_per_μm": 6.7, "efficiency_of_an_ideal_solar_cell_0.5_μm_thick_by_direct_absorption_percent": 7.4}, "ground_state": {"method": "r²SCAN+rVV10", "program": "dft", "energy_above_hull_meV_per_atom": 36, "magnetic_order": "none"}, "notes_on_the_results": {"notes": ["Every transition is moved up by 0.41 eV, which makes the least direct gap 0.98 eV, as in HSE06. The band gap in HSE06 is 0.57 eV, and without phonons nothing is absorbed between the two.", "The transition across r²SCAN+rVV10's least direct gap, at H, is forbidden or nearly so: its Kane energy 2|p|²/m is under 0.01 eV. The first transition at that point whose mean Kane energy is 1 eV or more lies 1.80 eV higher.", "Direct absorption that is under 1 per μm, but can still matter in a thick piece, begins at the least direct gap of 0.98 eV.", "The polarisations' onsets lie close together: their spread, from where one reaches 1 per μm to where all do, is 0.01 eV.", "Up to 8 eV, the mean ε₂, smoothed by 0.1 eV, has peaks of 7.9 at 2.8 eV, 10 at 5.0 eV and 6.0 at 7.1 eV.", "Light of 589 nm lies above the direct gap, so the index there is the real part of a complex one, which we haven't tested and which can change fast with the wavelength. The mean index rises by 0.1343 from 656 to 486 nm, for an Abbe number of 17.4, which doesn't count, since the crystal absorbs at or near those wavelengths.", "Sunlight (AM1.5G) offers 64.0 mA/cm² above the band gap of 0.57 eV, of which a film 500 nm thick on a mirror, with no reflection at its front, absorbs 28.6 by direct transitions. With only the radiative loss of a perfect absorber with that gap, a film's efficiency would be 7.4%. With so indirect a gap a real film also absorbs with a phonon's help, as silicon does, and could be far more efficient.", "Spin–orbit coupling, which is left out, narrows the band gap by 0.08 eV, and may move the onsets by as much.", "The onsets share the error of HSE06's gap. In our tests on 27 semiconductors to which it gave under 1 eV, HSE06 missed the measured gap by 0.2 eV on average.", "The remaining notes are on the crystal's structure and ground state.", "Another structure of this formula, one from OQMD in space group P-6m2, lies 34 meV per atom below the crystal.", "In r²SCAN+rVV10, a gap as narrow as this crystal's is often half the real one, or less."]}, "run_times": {"this_property": ["HSE06 single point with band energies, 2 runs (12 atoms, 80 k-points, bands at 3 k-points): 56 to 65 s each on 16 vCPUs (AMD EPYC).", "r²SCAN+rVV10 single point with independent-particle optics (12 atoms, 150 k-points, 170 bands, k·p interpolation between the k-points): 1.9 min on 4 vCPUs (AMD EPYC).", "r²SCAN+rVV10 single point with independent-particle optics (12 atoms, 150 k-points, 1 k-point for the optics, 50 empty bands): 65 s on 4 vCPUs (AMD EPYC).", "Together these used 44 vCPU-minutes."]}}